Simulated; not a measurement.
{"formula": "Mg3ZnO4", "space_group": "Cmmm", "property": "lattice thermal conductivity", "of": {"temperature_K": 600}, "method": {"name": "the phonons' Boltzmann equation with three-phonon, four-phonon and isotope scattering, and wave-like tunnelling between branches, on forces from r²SCAN", "program": "The DFT code, phono3py 4.13 and FourPhonon 1.3, with our own scripts for the force constants", "known_error": "In our test of r²SCAN near 300 K on 44 crystals that are bonded in three dimensions, it lay typically 13% above single crystals' measured values and 50% above polycrystals', and one in ten was off by a factor of 2."}, "notes": ["Mg and Zn are ordered here on sites with like surroundings, over which a real sample may mix them at random. The conductivity is the ordered model's. Scattering by disorder is left out, so the disordered alloy's may be several times lower, above all where it mixes unlike masses.", "The conductivity is a mean over directions, for the perfect lattice as it is at 0 K, whether or not that survives to this temperature.", "The force constants were fitted to the forces in 140 randomly displaced supercells, with Born charges found by perturbation theory with r²SCAN.", "The strongest bonds set the cubic forces' share, which says little of a loosely held atom.", "The carriers' medians are weighted by the heat that each mode carries, and that of the free path needn't be the product of the other two. These medians follow whichever modes still carry the heat, so more scattering can raise them.", "Branches are counted from the lowest at each wavevector.", "The phonons' mesh has 1,530 wavevectors, and a listed mode's share of the heat is that of all its equivalent wavevectors together. The modes nearest Γ also stand for the longer waves that the mesh misses, so their shares, and those of the lowest frequencies, depend on the mesh. The four-phonon rates are sampled at random, so the lifetime and share of a mode that is scattered mostly that way can be far off.", "Tunnelling between branches is in the conductivity, and is left out of the shares of the heat and of the medians.", "The grains' walls are taken to scatter every phonon. The values by axis within one grain have the bulk crystal's tunnelling.", "An element's sites are numbered in the order in which the structure lists them.", "Wavevectors q are in the reciprocal axes of the conventional cell.", "The remaining notes are on the crystal's structure and ground state.", "The gap in r²SCAN is typically 20 to 30% too narrow, by our tests."], "values": {"conductivity_W_per_m_K": 8.8, "conductivity_by_axis_W_per_m_K": {"a": 8.6, "b": 7.8, "c": 10}, "isotopically_pure_conductivity_W_per_m_K": 8.9, "conductivity_in_100_nm_grains_W_per_m_K": 6.2, "conductivity_by_axis_within_one_100_nm_grain_W_per_m_K": {"a": 6.0, "b": 5.5, "c": 7.2}, "frequency_below_which_heat_is_carried_in_100_nm_grains_cm-1": {"50%": 237, "90%": 426}, "percent_of_heat_by_the_lowest_three_branches_in_100_nm_grains": 45, "lattice_thermal_diffusivity_mm2_per_s": 2.1, "isochoric_heat_capacity_MJ_per_m3_K": 4.1, "heat_carriers": {"median_free_path_nm": 15, "median_speed_km_per_s": 4.7, "median_lifetime_ps": 2.8, "percent_of_heat_capacity_that_carries_half_the_heat": 0.56}, "frequency_below_which_heat_is_carried_cm-1": {"50%": 102, "90%": 395}, "percent_of_heat_by_frequency_cm-1": {"0 to 50": 21, "50 to 100": 27, "100 to 150": 12, "150 to 200": 3, "200 to 250": 4, "250 to 300": 11, "300 to 350": 7, "350 to 400": 5, "400 to 450": 4, "450 to 500": 3, "over 500": 2}, "percent_of_heat_by_branch": {"1": 13, "2": 35, "3": 14, "4": 3, "5": 4, "6": 5, "7 to 24": 27}, "modes_that_carry_the_most_heat": [{"branch": 2, "at": "q = (0, 0, 1/17)", "equivalent_wavevectors": 2, "frequency_cm-1": 37, "speed_km_per_s": 5.6, "lifetime_ps": 110, "percent_of_heat": 5.5}, {"branch": 2, "at": "q = (1/9, 0, 0)", "equivalent_wavevectors": 2, "frequency_cm-1": 35, "speed_km_per_s": 5.6, "lifetime_ps": 100, "percent_of_heat": 4.5}, {"branch": 2, "at": "q = (1/9, 0, 1/17)", "equivalent_wavevectors": 4, "frequency_cm-1": 50, "speed_km_per_s": 5.4, "lifetime_ps": 52, "percent_of_heat": 4.1}, {"branch": 1, "at": "q = (0, 1/5, 0)", "equivalent_wavevectors": 2, "frequency_cm-1": 43, "speed_km_per_s": 5.3, "lifetime_ps": 66, "percent_of_heat": 3.9}, {"branch": 2, "at": "q = (0, 1/5, 0)", "equivalent_wavevectors": 2, "frequency_cm-1": 43, "speed_km_per_s": 5.3, "lifetime_ps": 64, "percent_of_heat": 3.7}, {"branch": 2, "at": "q = (1/9, 1/5, 1/17)", "equivalent_wavevectors": 8, "frequency_cm-1": 66, "speed_km_per_s": 5.2, "lifetime_ps": 25, "percent_of_heat": 3.6}, {"branch": 1, "at": "q = (1/9, 0, 1/17)", "equivalent_wavevectors": 4, "frequency_cm-1": 50, "speed_km_per_s": 5.3, "lifetime_ps": 37, "percent_of_heat": 2.9}, {"branch": 3, "at": "q = (1/9, 0, 0)", "equivalent_wavevectors": 2, "frequency_cm-1": 54, "speed_km_per_s": 8.5, "lifetime_ps": 18, "percent_of_heat": 1.9}], "heat_capacity_weighted_anharmonic_linewidth_percent_of_frequency": 3.7, "cubic_forces_at_classical_thermal_displacements_percent_of_harmonic": 20, "four_phonon_percent_of_heat_carrying_phonons_scattering": 20, "tunnelling_percent_of_conductivity": 11}, "structure": {"cell": {"a": 5.965, "b": 8.44, "c": 2.987}, "sites": [["Mg", "2a", 0, 0, 0], ["Mg", "4f", 0.25, 0.25, 0.5], ["Zn", "2b", 0.5, 0, 0], ["O", "4h", 0.2452, 0, 0.5], ["O", "4i", 0, 0.2473, 0]], "relaxed_in": "r²SCAN", "starting_structure": "a calculated one from the Alexandria database"}, "ground_state": {"method": "r²SCAN", "program": "dft", "energy_above_hull_meV_per_atom": 24, "magnetic_order": "none"}, "notes_on_the_results": {"notes": ["The conductivity would be 25% higher without four-phonon scattering, and unchanged in the relaxation-time approximation.", "Our own correction for the longest sound waves, which phono3py's mesh samples poorly, gives 13% of the conductivity.", "Tunnelling isn't calculated again for the mean values without four-phonon scattering, with one isotope of each element and in grains, but is held at 1.0 W/(m K).", "By the fitted force constants, the lowest optical mode at Γ is 158 cm⁻¹, moving the atoms mostly along c, with 67% of its kinetic energy on Zn, 21% on Mg (11% on Mg2) and 12% on O; and the lowest mode of the waves that double the cell, at q = (1/2, 1/2, 0), is 118 cm⁻¹, moving the atoms mostly along c, with 92% of its kinetic energy on Zn.", "A separate calculation of its harmonic spectrum, by frozen waves, found no imaginary mode at its own wavevectors."]}, "run_times": {"this_property": ["Drawing of randomly displaced supercells: 2 s on 4 vCPUs (AMD EPYC).", "r²SCAN single point, 144 runs: from 6 s (24 atoms, 2×2×2 k-mesh) to 19 s (40 atoms, 12 k-points) on 4 vCPUs (AMD EPYC), summing to 25 min.", "r²SCAN DFPT permittivity and Born charges with their ground state (8 atoms, 120 k-points, further k-points of its own for the field's response): 13 s on 4 vCPUs (AMD EPYC).", "phono3py and FourPhonon, phonon Boltzmann transport with three-phonon scattering and randomly sampled four-phonon processes, after a fit of force constants to given forces (8 atoms, 1,530 three-phonon q-points): 3.7 min on 16 vCPUs (AMD EPYC).", "Together these used 2.7 vCPU-hours."]}}